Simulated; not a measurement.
{"formula": "Mn2O(PO4)", "space_group": "P-1", "property": "magnetic ground state among collinear orders", "method": {"name": "r²SCAN+U (U = 1.7 eV on Mn)", "program": "dft", "known_error": "On oxides and halides with a U in our tests, it told rightly whether a magnet has a net moment or is an antiferromagnet in 158 of 184, missed measured ordered moments by 0.3 μB on average, and gave an order to 10 of 11 that really have none. Its competing phases and elements may have used any of our builds. Put on one zero, their energies agreed within 0.13 meV per atom in nine of ten, but about one magnetic run in fifty ended in another state."}, "notes": ["The moments are spins alone, and a site's is that within a sphere whose radius is about 0.4 of its atom's shortest bond.", "A label such as Mn1 counts that element's sites, in the structure's order.", "In our tests on oxides, the gap in r²SCAN with a U missed measured ones by 0.5 eV on average, and was about as often too wide as too narrow."], "caution": "Some of these results are doubtful; see the notes after them.", "structure": {"cell": {"a": 5.008, "b": 6.431, "c": 6.83, "alpha": 110.97, "beta": 100.85, "gamma": 104.27}, "sites": [["Mn", "2i", 0.1342, 0.0493, 0.2469], ["Mn", "2i", 0.3383, 0.7409, 0.8775], ["P", "2i", 0.3259, 0.6134, 0.3138], ["O", "2i", 0.0819, 0.3873, 0.2804], ["O", "2i", 0.2012, 0.729, 0.1748], ["O", "2i", 0.2734, 0.0434, 0.9636], ["O", "2i", 0.4237, 0.4529, 0.7607], ["O", "2i", 0.4366, 0.7825, 0.5595]], "relaxed_in": "r²SCAN+U (U = 1.7 eV on Mn)", "starting_structure": "a calculated one from the Materials Project"}, "values": {"magnetic_order": "antiferromagnetic", "kind_of_order_is_decided_in_this_method": true, "net_moment_μB_per_formula_unit": 0.0, "site_moments_μB": {"Mn1": [4.09, -4.09], "Mn2": [3.47, -3.47], "O3": [0.11, -0.11]}, "list_of_orders": [{"order": "the ground state's order (spins opposed in none of the Mn2–Mn2 pairs at 2.99 Å, all of the Mn1–Mn2 pairs at 3.10 Å, none at 3.13 Å, none at 3.86 Å, all of the Mn1–Mn1 pairs at 4.09 Å and all of the Mn2–Mn2 pairs at 4.48 Å)", "energy_meV_per_magnetic_atom": -10.8}, {"order": "spins opposed in none of the Mn2–Mn2 pairs at 2.99 Å, all of the Mn1–Mn2 pairs at 3.10 Å, none at 3.13 Å, none at 3.86 Å, all of the Mn1–Mn1 pairs at 4.09 Å and none of the Mn2–Mn2 pairs at 4.48 Å", "energy_meV_per_magnetic_atom": -10.6}, {"order": "spins opposed in none of the Mn2–Mn2 pairs at 2.99 Å, all of the Mn1–Mn2 pairs at 3.10 Å, none at 3.13 Å, none at 3.86 Å, none of the Mn1–Mn1 pairs at 4.09 Å and all of the Mn2–Mn2 pairs at 4.48 Å", "energy_meV_per_magnetic_atom": -9.2}, {"order": "parallel spins", "energy_meV_per_magnetic_atom": 0}, {"order": "spins opposed in all of the Mn2–Mn2 pairs at 2.99 Å, all of the Mn1–Mn2 pairs at 3.10 Å, none at 3.13 Å, all at 3.86 Å, all of the Mn1–Mn1 pairs at 4.09 Å and none of the Mn2–Mn2 pairs at 4.48 Å", "energy_meV_per_magnetic_atom": 19.4}]}, "ground_state": {"method": "r²SCAN+U", "program": "dft", "energy_above_hull_meV_per_atom": 33}, "notes_on_the_results": {"notes": ["By their coarse meshes of k-points, the list's energies can be several meV off.", "Another structure of this formula, one from the Materials Project in space group P-1 too but with its atoms arranged differently, lies 32 meV per atom below the crystal.", "Spins are parallel out to 2.98 Å, and opposed in all of the Mn1–Mn2 pairs at 3.07 Å and in half at 3.12 Å. The pairs that O bridges at over 140° are Mn–O–Mn at 3.86 Å (151°), all parallel.", "This is the lowest state found from 34 collinear starts. The list's distances and energies, per Mn, are from rougher runs with fewer k-points, on the structure relaxed from parallel spins. With the two compared states relaxed and with the full k-points, this state lies 12.0 meV per Mn below parallel spins. The list leaves out further states, from −8.7 up.", "The electrons with a U may settle in several states, and this is the lowest that a search found in this cell."]}}